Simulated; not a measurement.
{"series": "Guests put into the same voids of amorphous Ni₅₀Zr₅₀, in which only the guest changes", "guest": "Al", "host": "amorphous Ni₅₀Zr₅₀", "what": "One extra Al atom, put in turn into each cell's roomiest void and the roomiest that lies 4.5 Å or more from that, and the lowest way that was found out of the place in which it comes to rest. That can be the site of a host atom, which it has pushed away. These are single hops, often uphill or with neighbours moving too, and not a path across the film.", "method": "Plane-wave PAW DFT in our DFT code, in neutral cells at the host's own lattice, with a Gaussian smearing of 0.1 eV and no vibrational terms. r²SCAN relaxed the atoms to about 0.025 eV/Å, and ran climbing-image elastic bands to 0.06, at the one k-point (¼, ¼, ¼) and without the program's default test that a top has only one unstable direction. Its energies are single points with a search for lower electronic states, on a shifted 2×2×2 mesh, with a smooth cutoff centred on 510 eV, and are extrapolated to no smearing. PBEsol and RPBE have the same structures, scaled to the host's volume in that functional, with no relaxation or search of their own, so a very low barrier can come out negative. They start from r²SCAN's state, or for a foreign guest from V to Ni afresh, with a moment on it.", "search": "The learned potential PET-MAD-S 1.6 let the guest fall, up to six times, to any lower state that it found within 2 Å or behind a barrier under 0.3 eV. It then pulled it in up to 16 directions until it rested in a well 2 Å or more away, and relaxed up to six of those paths. r²SCAN ran up to four of the lowest. From r²SCAN's start, another learned potential then made bands to up to 32 points around the guest, and r²SCAN ran up to three of the lowest. Where r²SCAN met a lower start, both searches proposed again from there, for up to six rounds in all. r²SCAN's lowest band from the last start that moves the guest 1.8 Å or more is given, with any that ends in a well preferred.", "definitions": "The solution energy is the cell's with the guest, less the host's and that of an atom of the guest's element. Where the host relaxed to a lower state once the guest was taken out, that state is the reference (host_settled_by_eV). The barrier is the path's top over its start, and the top over the element is the sum of those two. Any settling of the glass along the path counts in its top and end. An element's reference is its crystal, relaxed in each functional: face-centred cubic Al. A rate is (kT/h) exp(−barrier/kT), with that prefactor assumed, for a guest that is already at the start. It ignores the hop back, and so is no rate of diffusion. Neighbours lie within 0.45 Å of the sum of the two covalent radii. Charges and volumes are Bader's, and are null where the program warned of unstable basins at or beside the guest, and for Be, whose charges proved erratic. Moments are Hirshfeld's, and in a host that is otherwise no magnet a small one on the cell alone may be an artefact. atoms_near lists those within 3.6 Å of the guest, by their x, y and z from it in Å. band is at the one k-point, and gives each image's distance of the guest from its start in Å, and its energy in eV. Of the other bands, an unfinished one was usually stopped as too high, so its top is no saddle, and one to no well ends under 0.05 eV below its top. band's_warnings are the program's own codes. estimated_change_at_a_relaxed_volume_eV comes from the pressures and the bulk modulus, and isn't included in any value.", "lab_check": "This missed its check. In 16 scored cases in glasses of metals alone, the main method's mean barrier was on average 48% from the measured activation energy of diffusion (Hahn et al., 1987; Dörner and Mehrer, 1991; Sharma et al., 1994; Faupel et al., 2003; Rigoni et al., 2024), and too low in all, where our mark was 20%. So these single hops' barriers and rates shouldn't be taken for those of long-range diffusion. Changes between guests in one glass were off by a mean of 0.18 eV, or 65% of their measured size, and 8 of the 8 over 0.3 eV had the right sign. Ag's mean barrier in CuZr was 32% over a doubtful measurement that we had set aside beforehand. No solution energy was checked.", "known_errors": "Sites differ, so in nitrides and carbides a case's mean solution energy has a standard error of about 0.24 eV (34% of its typical size), and its mean barrier one of 0.23 eV (18%). In other hosts those are 0.16 eV (26%) and 0.18 eV (16%). A missed path leaves a barrier too high, and a missed site leaves a solution energy too high and usually its barrier too low. A settling of the glass that no run exposed counts as binding, and leaves a solution energy too low. The later rounds of the search lowered the first round's top by over 0.1 eV in 161 of 791 voids. In 5% of hops the motion across the top is chiefly the host's, so the barrier of the guest's own step may differ. In 15 cases, a search twice as hard from another seed moved 90 solution energies by a mean of 0.24 eV (31% of their mean size): 22 down and 14 up by over 0.1 eV, and at worst by 2.0. It moved 88 barriers by a mean of 0.29 eV (22% of their mean size): 22 down and 24 up by over 0.1 eV, and at worst by 2.5. It moved those 15 cases' mean barriers by a mean of 0.16 eV (12% of their mean size). Going from the one k-point to the mesh moved 1309 barriers of voids and vacancies by a mean of 0.05 eV (5% of their mean size), and a 3×3×3 mesh then moved 16 voids' barriers by a mean of 0.02 eV (1% of their mean size). VASP's r²SCAN, on the same structures, differed from 23 barriers by a mean of 0.005 eV (0.5% of their mean size). The test of a top's order left 13 voids' barriers unchanged, 12 of them in metallic glasses. Three more, in trial cells of nitrides, gave no comparison, as the repeat found a lower start. No larger cell was tried.", "the_host": {"cells": "3 periodic cells with no surface, chosen from four or five for a low energy and no strong Bragg peak, though so small a cell can be partly ordered or demixed. Learned potentials quenched them from the melt (NEP89, under 1 GPa, at about 1, 20 and 30 K/ps). The learned PET-MAD-S 1.6 annealed each briefly and kept whichever of 380 or more local disturbances, swaps of unlike atoms among them, lowered it, and r²SCAN relaxed it to about zero stress. Such a glass can still settle further, and a deposited film can be more porous, less pure or crystalline.", "atoms_in_a_cell": {"Ni": 50, "Zr": 50}, "in_r²SCAN_without_spin": {"density_g_cm3": 7.52, "one_cell's_rough_bulk_modulus_GPa": 140, "states_at_the_Fermi_level_per_eV_and_atom": 0.84, "mean_Bader_charges_e": {"Ni": -1.28, "Zr": 1.28}}}, "over_the_voids": {"solution_energy_eV": {"count": 6, "mean": {"r²SCAN": -0.66, "PBEsol": -0.6, "RPBE": -0.56}, "r²SCAN's_range": [-1.08, -0.19], "r²SCAN's_standard_error": 0.15, "methods'_agreement_beyond_0.05_eV": {"on_each_member's_sign": {"agree": 6, "disagree": 0}, "on_each_pair's_order": {"agree": 13, "disagree": 1, "too_close_to_tell": 1}}}, "barrier_eV": {"count": 6, "mean": {"r²SCAN": 1.02, "PBEsol": 1.02, "RPBE": 0.93}, "r²SCAN's_range": [1.44], "r²SCAN's_standard_error": 0.12, "methods'_agreement_beyond_0.05_eV": {"on_each_member's_sign": {"agree": 6, "disagree": 0}, "on_each_pair's_order": {"agree": 13, "disagree": 1, "too_close_to_tell": 1}}}, "top_over_the_element_eV": {"count": 6, "mean": {"r²SCAN": 0.36, "PBEsol": 0.42, "RPBE": 0.37}, "r²SCAN's_range": [0.02, 0.57], "r²SCAN's_standard_error": 0.09, "methods'_agreement_beyond_0.05_eV": {"on_each_member's_sign": {"agree": 5, "disagree": 0, "too_close_to_tell": 1}, "on_each_pair's_order": {"agree": 11, "disagree": 0, "too_close_to_tell": 4}}}}, "voids": [{"cell": 1, "took_the_site_of_a_host_atom": "Ni", "solution_energy_eV": {"r²SCAN": -1.08, "PBEsol": -0.97, "RPBE": -0.92}, "barrier_eV": {"r²SCAN": 1.44, "PBEsol": 1.47, "RPBE": 1.31}, "top_over_the_element_eV": {"r²SCAN": 0.36, "RPBE": 0.39}, "end_over_start_eV": {"r²SCAN": 0.44, "PBEsol": 0.43, "RPBE": 0.39}, "log10_of_the_hop's_rate_per_s": {"100 °C": {"r²SCAN": -6.6, "PBEsol": -6.9, "RPBE": -4.8, "spread": 2.1}, "400 °C": {"r²SCAN": 2.4, "PBEsol": 2.2, "RPBE": 3.3, "spread": 1.1}}, "in_r²SCAN": {"start's_distance_from_the_void_Å": 1.4, "at_the_start": {"neighbours": {"Ni": {"count": 6, "shortest_Å": 2.4, "mean_Å": 2.54}, "Zr": {"count": 5, "shortest_Å": 2.92, "mean_Å": 3.03}}, "charge_e": 1.24, "volume_Å³": 9.6, "moment_μB": 0.0, "atoms_near": "Ni 0.54 -2.10 -1.03; Ni -2.32 0.69 0.20; Ni 2.21 0.09 -1.15; Ni -1.14 1.50 -1.76; Ni 0.24 0.23 2.59; Ni -1.93 -1.90 0.37; Zr 2.52 0.37 1.43; Zr -0.96 2.34 1.49; Zr -1.85 -1.14 -2.00; Zr 0.55 -2.52 1.60; Zr 0.93 3.00 -1.09; Zr -2.12 -0.70 2.65; Zr 0.81 0.72 -3.38; Ni 1.52 2.86 1.56"}, "host_atoms_displaced_over_1_Å_at_the_start": {"Ni": 1}, "rise_in_the_cell's_pressure_on_insertion_GPa": 1.24, "estimated_change_at_a_relaxed_volume_eV": {"solution_energy": -0.05, "barrier": -0.03}, "at_the_top": {"neighbours": {"Ni": {"count": 4, "shortest_Å": 2.35, "mean_Å": 2.49}, "Zr": {"count": 6, "shortest_Å": 2.78, "mean_Å": 2.92}}, "charge_e": 0.81, "volume_Å³": 12.3, "moment_μB": 0.0, "atoms_near": "Ni -2.27 -0.14 -0.61; Ni 1.55 0.20 -1.84; Ni -1.33 2.13 -0.41; Ni 0.52 1.69 1.95; Zr 1.85 -0.60 1.99; Zr -0.82 0.85 -2.60; Zr 1.65 2.34 -0.31; Zr -1.59 -2.07 1.34; Zr -0.84 -2.22 -1.84; Zr -1.91 1.06 2.12; Zr 2.20 -2.33 -1.35; Ni -0.38 -0.86 3.44"}, "moving_most_across_the_top": "Ni, 2.5 Å from the guest", "at_the_end": {"neighbours": {"Ni": {"count": 5, "shortest_Å": 2.49, "mean_Å": 2.55}, "Zr": {"count": 7, "shortest_Å": 2.95, "mean_Å": 3.1}}, "charge_e": 0.94, "volume_Å³": 11.5, "moment_μB": 0.0}, "jump_Å": 3.49, "neighbours_left_behind": 8, "other_atoms_that_moved_over_1_Å": ["Ni 2.7", "Zr 2.5", "Zr 2.5"], "band": [[0.0, 0.0], [0.7, 0.73], [1.6, 1.29], [2.0, 1.4], [2.2, 1.37], [2.3, 1.15], [2.1, 0.74], [2.4, 0.84], [3.1, 0.6], [3.3, 0.65], [3.5, 0.39]], "other_bands'_tops_eV": ["1.41", "1.43", "1.50", "1.71 (unfinished)", "1.92 (unfinished)"], "moved_with_spin": false, "rise_in_the_cell's_pressure_from_start_to_top_GPa": 0.26}}, {"cell": 1, "took_the_site_of_a_host_atom": "Ni", "solution_energy_eV": {"r²SCAN": -0.82, "PBEsol": -0.79, "RPBE": -0.75}, "barrier_eV": {"r²SCAN": 0.84, "PBEsol": 0.82, "RPBE": 0.8}, "top_over_the_element_eV": {"r²SCAN": 0.02, "PBEsol": 0.03, "RPBE": 0.05}, "end_over_start_eV": {"PBEsol": 0.46, "RPBE": 0.47}, "log10_of_the_hop's_rate_per_s": {"100 °C": {"r²SCAN": 1.5, "PBEsol": 1.8, "RPBE": 2.1, "spread": 0.6}, "400 °C": {"r²SCAN": 6.9, "PBEsol": 7.0, "RPBE": 7.2, "spread": 0.3}}, "in_r²SCAN": {"start's_distance_from_the_void_Å": 2.4, "at_the_start": {"neighbours": {"Ni": {"count": 3, "shortest_Å": 2.3, "mean_Å": 2.43}, "Zr": {"count": 6, "shortest_Å": 2.8, "mean_Å": 2.92}}, "charge_e": 0.59, "volume_Å³": 12.9, "moment_μB": 0.0, "atoms_near": "Ni -0.87 1.60 -1.40; Ni 1.80 -0.72 1.36; Ni 0.64 1.63 1.96; Zr -0.07 -2.74 0.59; Zr 2.29 1.65 -0.11; Zr -1.82 1.48 1.59; Zr -2.72 -0.71 -0.55; Ni 1.06 0.99 -2.54; Zr 2.14 -1.43 -1.44; Ni -1.83 -1.32 1.92; Zr -0.78 -0.60 -3.12; Zr 0.32 -0.38 3.50"}, "host_atoms_displaced_over_1_Å_at_the_start": {"Ni": 4, "Zr": 1}, "rise_in_the_cell's_pressure_on_insertion_GPa": 1.25, "estimated_change_at_a_relaxed_volume_eV": {"solution_energy": -0.06, "barrier": -0.01}, "at_the_top": {"neighbours": {"Ni": {"count": 4, "shortest_Å": 2.32, "mean_Å": 2.36}, "Zr": {"count": 5, "shortest_Å": 2.82, "mean_Å": 2.94}}, "charge_e": 1.36, "volume_Å³": 8.9, "moment_μB": 0.0, "atoms_near": "Ni 0.79 1.95 0.99; Ni 2.18 -0.86 -0.01; Ni -1.59 -1.67 0.50; Ni -0.23 1.25 -2.07; Zr 0.34 -2.55 -1.15; Zr -1.79 2.13 0.51; Zr 1.41 -0.28 2.52; Ni 0.59 -2.49 1.43; Zr -2.32 -0.50 -1.81; Zr 2.40 1.55 -1.35; Ni -2.57 0.03 2.00"}, "moving_most_across_the_top": "the guest", "at_the_end": {"neighbours": {"Ni": {"count": 6, "shortest_Å": 2.32, "mean_Å": 2.46}, "Zr": {"count": 6, "shortest_Å": 2.81, "mean_Å": 2.99}}, "charge_e": 1.37, "volume_Å³": 8.3, "moment_μB": 0.0}, "jump_Å": 2.39, "neighbours_left_behind": 3, "other_atoms_that_moved_over_1_Å": ["Ni 1.7", "Ni 1.2", "Zr 1.2"], "band": [[0.0, 0.0], [0.2, 0.06], [0.3, 0.16], [0.5, 0.2], [0.7, 0.37], [0.9, 0.56], [1.2, 0.74], [1.5, 0.83], [1.8, 0.77], [2.2, 0.55], [2.4, 0.46]], "other_bands'_tops_eV": ["0.83", "0.96", "1.04", "0.96 (unfinished)"], "proposed_paths_that_gave_no_band": 1, "moved_with_spin": false, "rise_in_the_cell's_pressure_from_start_to_top_GPa": 0.15}}, {"cell": 2, "took_the_site_of_a_host_atom": "Ni", "solution_energy_eV": {"r²SCAN": -0.94, "PBEsol": -0.86, "RPBE": -0.77}, "barrier_eV": {"r²SCAN": 1.1, "PBEsol": 1.1, "RPBE": 0.91}, "top_over_the_element_eV": {"r²SCAN": 0.16, "PBEsol": 0.24, "RPBE": 0.14}, "end_over_start_eV": {"r²SCAN": 0.98, "PBEsol": 1.08, "RPBE": 0.89}, "log10_of_the_hop's_rate_per_s": {"100 °C": {"r²SCAN": -2.0, "PBEsol": -2.0, "RPBE": 0.6, "spread": 2.6}, "400 °C": {"r²SCAN": 4.9, "PBEsol": 4.9, "RPBE": 6.3, "spread": 1.4}}, "in_r²SCAN": {"start's_distance_from_the_void_Å": 1.8, "at_the_start": {"neighbours": {"Ni": {"count": 4, "shortest_Å": 2.4, "mean_Å": 2.59}, "Zr": {"count": 7, "shortest_Å": 2.82, "mean_Å": 3.0}}, "charge_e": 0.52, "volume_Å³": 13.9, "moment_μB": 0.0, "atoms_near": "Ni 1.98 -1.09 0.82; Ni 0.08 2.44 0.64; Ni 1.11 1.56 -1.76; Zr -1.53 1.91 -1.40; Zr 2.17 -0.75 -1.63; Ni 0.17 -1.58 2.34; Zr -2.54 -0.12 1.29; Zr 0.13 -3.01 0.02; Zr 0.01 1.11 2.83; Zr 2.69 1.56 0.57; Zr -2.56 -1.23 -1.68; Zr -0.27 -0.25 -3.44"}, "host_atoms_displaced_over_1_Å_at_the_start": {"Ni": 1}, "rise_in_the_cell's_pressure_on_insertion_GPa": 1.24, "estimated_change_at_a_relaxed_volume_eV": {"solution_energy": -0.05, "barrier": -0.02}, "at_the_top": {"neighbours": {"Ni": {"count": 3, "shortest_Å": 2.34, "mean_Å": 2.51}, "Zr": {"count": 6, "shortest_Å": 2.72, "mean_Å": 2.89}}, "charge_e": null, "moment_μB": 0.0, "atoms_near": "Ni 2.24 0.39 0.56; Ni 0.97 -1.08 2.14; Ni -1.34 -1.89 1.17; Zr -2.49 0.74 0.81; Zr 0.83 -2.65 -0.26; Zr 2.28 -0.17 -1.85; Zr -0.42 2.43 -1.60; Zr 0.44 1.70 2.37; Zr -1.95 -0.52 -2.20; Ni 1.12 3.05 0.33; Ni 0.30 -2.05 -2.87"}, "moving_most_across_the_top": "the guest", "at_the_end": {"neighbours": {"Ni": {"count": 4, "shortest_Å": 2.38, "mean_Å": 2.52}, "Zr": {"count": 7, "shortest_Å": 2.82, "mean_Å": 3.02}}, "charge_e": 0.64, "volume_Å³": 12.9, "moment_μB": 0.0}, "jump_Å": 2.63, "neighbours_left_behind": 5, "other_atoms_that_moved_over_1_Å": ["Zr 1.6", "Ni 1.4", "Ni 1.2", "Ni 1.2", "Ni 1.2", "Zr 1.1", "Ni 1.0"], "band": [[0.0, 0.0], [0.4, 0.66], [1.0, 1.05], [1.2, 1.0], [1.3, 0.88], [1.3, 0.82], [1.4, 0.9], [1.5, 0.83], [1.9, 0.92], [2.2, 1.01], [2.6, 0.8]], "other_bands'_tops_eV": ["1.17", "1.44", "1.53 (to no well)", "1.54 (to no well)", "1.44 (unfinished)"], "moved_with_spin": false, "rise_in_the_cell's_pressure_from_start_to_top_GPa": 0.18}}, {"cell": 2, "solution_energy_eV": {"r²SCAN": -0.25, "PBEsol": -0.07, "RPBE": -0.13}, "barrier_eV": {"r²SCAN": 0.79, "PBEsol": 0.61, "RPBE": 0.6}, "top_over_the_element_eV": {"r²SCAN": 0.54, "PBEsol": 0.54, "RPBE": 0.47}, "end_over_start_eV": {"r²SCAN": 0.19, "PBEsol": 0.07, "RPBE": 0.09}, "log10_of_the_hop's_rate_per_s": {"100 °C": {"r²SCAN": 2.3, "PBEsol": 4.6, "RPBE": 4.8, "spread": 2.5}, "400 °C": {"r²SCAN": 7.3, "PBEsol": 8.5, "RPBE": 8.7, "spread": 1.4}}, "in_r²SCAN": {"start's_distance_from_the_void_Å": 1.0, "at_the_start": {"neighbours": {"Ni": {"count": 4, "shortest_Å": 2.39, "mean_Å": 2.62}, "Zr": {"count": 7, "shortest_Å": 2.75, "mean_Å": 2.97}}, "charge_e": 0.33, "volume_Å³": 14.2, "moment_μB": 0.0, "atoms_near": "Ni -2.19 -0.95 0.15; Ni -1.31 -0.29 -2.16; Ni 0.93 -0.51 2.47; Zr 0.28 2.45 -1.22; Zr 2.51 -1.18 0.36; Ni 2.48 1.24 -0.70; Zr -1.73 0.50 2.30; Zr -0.50 -2.40 1.62; Zr -0.08 -2.41 -1.77; Zr 1.47 2.07 1.69; Ni -1.56 2.59 0.83; Zr 1.73 0.05 -2.83; Zr -2.99 1.49 -1.09"}, "host_atoms_displaced_over_1_Å_at_the_start": {"Ni": 2, "Zr": 1}, "rise_in_the_cell's_pressure_on_insertion_GPa": 1.45, "estimated_change_at_a_relaxed_volume_eV": {"solution_energy": -0.08, "barrier": -0.01}, "at_the_top": {"neighbours": {"Ni": {"count": 3, "shortest_Å": 2.42, "mean_Å": 2.54}, "Zr": {"count": 6, "shortest_Å": 2.67, "mean_Å": 2.85}}, "charge_e": 0.02, "volume_Å³": 16.5, "moment_μB": 0.0, "atoms_near": "Ni -2.09 1.22 -0.15; Ni -0.90 0.52 -2.26; Zr -0.08 -1.80 1.97; Ni 1.35 0.37 2.31; Zr 0.22 2.55 -0.90; Zr 0.63 -1.60 -2.12; Zr -1.09 1.40 2.27; Zr 2.91 -0.25 0.23; Zr -2.44 -1.91 -0.59"}, "moving_most_across_the_top": "the guest", "at_the_end": {"neighbours": {"Ni": {"count": 3, "shortest_Å": 2.32, "mean_Å": 2.43}, "Zr": {"count": 6, "shortest_Å": 2.76, "mean_Å": 2.88}}, "charge_e": 0.29, "volume_Å³": 15.2, "moment_μB": 0.0}, "jump_Å": 2.27, "neighbours_left_behind": 5, "other_atoms_that_moved_over_1_Å": ["Ni 1.9", "Zr 1.6", "Ni 1.5", "Ni 1.5", "Zr 1.4", "Zr 1.2"], "band": [[0.0, 0.0], [0.2, 0.12], [0.3, 0.41], [0.4, 0.61], [0.5, 0.61], [0.5, 0.68], [0.6, 0.68], [1.1, 0.75], [1.4, 0.63], [1.9, 0.4], [2.3, 0.1]], "other_bands'_tops_eV": ["1.15", "1.02 (unfinished)", "1.04 (unfinished)", "1.44 (unfinished)", "1.52 (unfinished)"], "moved_with_spin": false, "rise_in_the_cell's_pressure_from_start_to_top_GPa": 0.07}}, {"cell": 3, "solution_energy_eV": {"r²SCAN": -0.19, "PBEsol": -0.25, "RPBE": -0.24}, "end_over_start_eV": {"PBEsol": -0.3, "RPBE": -0.33}, "log10_of_the_hop's_rate_per_s": {"100 °C": {"r²SCAN": 3.8, "PBEsol": 3.1, "RPBE": 3.9, "spread": 0.8}, "400 °C": {"r²SCAN": 8.1, "PBEsol": 7.7, "RPBE": 8.2, "spread": 0.5}}, "host_settled_by_eV": {"r²SCAN": 0.12}, "in_r²SCAN": {"start's_distance_from_the_void_Å": 1.2, "at_the_start": {"neighbours": {"Ni": {"count": 5, "shortest_Å": 2.43, "mean_Å": 2.54}, "Zr": {"count": 6, "shortest_Å": 2.82, "mean_Å": 3.01}}, "charge_e": 0.98, "volume_Å³": 11.1, "moment_μB": 0.0, "atoms_near": "Ni 2.02 -0.50 -1.25; Ni -0.65 2.18 -0.95; Ni -2.22 0.85 0.89; Ni -1.78 -1.83 -0.07; Ni 2.21 -0.89 1.27; Zr -0.66 -1.42 2.35; Zr 2.33 1.68 0.29; Zr -0.11 -1.48 -2.50; Zr -0.46 2.49 1.69; Zr -2.69 0.08 -1.51; Zr 1.55 -2.92 -0.30; Zr 1.18 1.32 -3.00"}, "host_atoms_displaced_over_1_Å_at_the_start": {"Ni": 1, "Zr": 1}, "rise_in_the_cell's_pressure_on_insertion_GPa": 1.29, "estimated_change_at_a_relaxed_volume_eV": {"solution_energy": -0.07, "barrier": -0.03}, "at_the_top": {"neighbours": {"Ni": {"count": 4, "shortest_Å": 2.39, "mean_Å": 2.63}, "Zr": {"count": 6, "shortest_Å": 2.75, "mean_Å": 2.92}}, "charge_e": 0.33, "volume_Å³": 14.4, "moment_μB": 0.0, "atoms_near": "Ni -1.19 -0.03 2.07; Ni 0.43 -1.80 1.80; Ni 0.65 2.61 -0.16; Zr 1.09 0.69 -2.43; Zr 1.08 0.88 2.49; Zr -2.00 1.93 -0.67; Ni 2.62 1.13 -0.25; Zr -0.46 -2.86 -0.21; Ni 1.28 -1.79 -1.91; Zr 2.67 -1.39 0.20; Zr -1.75 -0.58 -2.53; Ni -1.26 2.48 1.80"}, "moving_most_across_the_top": "Ni, 2.4 Å from the guest", "at_the_end": {"neighbours": {"Ni": {"count": 3, "shortest_Å": 2.47, "mean_Å": 2.56}, "Zr": {"count": 8, "shortest_Å": 2.87, "mean_Å": 3.02}}, "charge_e": null, "moment_μB": 0.0}, "jump_Å": 2.68, "neighbours_left_behind": 6, "other_atoms_that_moved_over_1_Å": ["Ni 2.3", "Zr 1.5", "Ni 1.2", "Zr 1.2", "Ni 1.2", "Ni 1.2", "Ni 1.2", "Zr 1.1", "Ni 1.0"], "band": [[0.0, 0.0], [0.1, 0.03], [0.2, 0.07], [0.6, 0.44], [1.3, 0.48], [1.7, 0.49], [1.9, 0.38], [1.9, 0.29], [2.1, 0.62], [2.4, -0.21], [2.7, -0.49]], "other_bands'_tops_eV": ["0.82", "0.90", "0.94 (unfinished)", "1.32 (unfinished)", "1.53 (unfinished)"], "moved_with_spin": false, "rise_in_the_cell's_pressure_from_start_to_top_GPa": 0.25}}, {"cell": 3, "took_the_site_of_a_host_atom": "Zr", "solution_energy_eV": {"r²SCAN": -0.71, "PBEsol": -0.66, "RPBE": -0.57}, "barrier_eV": {"r²SCAN": 1.28, "PBEsol": 1.41, "RPBE": 1.31}, "top_over_the_element_eV": {"r²SCAN": 0.57, "PBEsol": 0.75, "RPBE": 0.74}, "end_over_start_eV": {"r²SCAN": 1.0, "PBEsol": 1.16, "RPBE": 1.04}, "log10_of_the_hop's_rate_per_s": {"100 °C": {"r²SCAN": -4.4, "PBEsol": -6.1, "RPBE": -4.8, "spread": 1.7}, "400 °C": {"r²SCAN": 3.6, "PBEsol": 2.6, "RPBE": 3.3, "spread": 1.0}}, "in_r²SCAN": {"start's_distance_from_the_void_Å": 1.7, "at_the_start": {"neighbours": {"Ni": {"count": 3, "shortest_Å": 2.5, "mean_Å": 2.67}, "Zr": {"count": 8, "shortest_Å": 2.96, "mean_Å": 3.09}}, "charge_e": 0.15, "volume_Å³": 16.1, "moment_μB": 0.0, "atoms_near": "Ni -0.41 2.45 0.27; Ni 1.27 1.24 1.93; Ni -2.48 -0.67 -1.30; Zr -1.42 -2.50 0.74; Zr -1.08 1.42 -2.38; Zr 0.52 -1.10 2.74; Zr 2.93 -0.62 0.30; Zr 1.80 0.35 -2.48; Ni 1.18 -2.77 0.71; Zr -2.89 1.03 0.46; Ni 1.61 -2.25 -1.56; Ni -2.05 -0.38 2.43; Zr -0.55 -1.76 -2.70; Zr 2.32 2.34 -0.17"}, "host_atoms_displaced_over_1_Å_at_the_start": {"Ni": 2, "Zr": 3}, "rise_in_the_cell's_pressure_on_insertion_GPa": 1.58, "estimated_change_at_a_relaxed_volume_eV": {"solution_energy": -0.09, "barrier": -0.06}, "at_the_top": {"neighbours": {"Ni": {"count": 2, "shortest_Å": 2.45, "mean_Å": 2.46}, "Zr": {"count": 9, "shortest_Å": 2.94, "mean_Å": 3.08}}, "charge_e": -0.07, "volume_Å³": 17.7, "moment_μB": 0.0, "atoms_near": "Ni -1.69 1.46 1.01; Ni 1.36 -0.36 2.03; Zr 2.66 1.23 -0.23; Zr -1.26 -0.03 -2.68; Zr -0.98 -0.19 2.87; Zr 1.64 -0.95 -2.42; Zr -0.87 -2.95 -0.03; Zr 0.20 2.61 -1.63; Zr 0.62 2.32 2.01; Zr -3.11 -0.64 0.33; Zr 2.59 -1.88 0.26; Ni -2.40 1.86 -1.22"}, "moving_most_across_the_top": "Ni, 5.4 Å from the guest", "at_the_end": {"neighbours": {"Ni": {"count": 3, "shortest_Å": 2.47, "mean_Å": 2.54}, "Zr": {"count": 8, "shortest_Å": 2.9, "mean_Å": 3.0}}, "charge_e": null, "moment_μB": 0.0}, "jump_Å": 2.29, "neighbours_left_behind": 5, "other_atoms_that_moved_over_1_Å": ["Ni 2.4", "Zr 2.2", "Ni 2.2", "Zr 1.1"], "band": [[0.0, 0.0], [0.2, 0.1], [0.3, 0.35], [0.5, 0.76], [0.9, 1.2], [1.2, 1.25], [1.4, 1.34], [1.6, 1.22], [1.8, 1.15], [2.0, 1.12], [2.3, 1.06]], "other_bands'_tops_eV": ["1.93 (unfinished)", "2.31 (unfinished)", "2.62 (unfinished)"], "moved_with_spin": false, "rise_in_the_cell's_pressure_from_start_to_top_GPa": 0.43}}], "run_times": ["a search for paths on the learned potential PET-MAD-S 1.6 (101 atoms): 3,651 s on 16 vCPUs (AMD EPYC).", "r²SCAN relaxations and elastic bands in our DFT code, for a guest in a void, 6 runs (101 atoms): 816 to 2,470 s each on 16 vCPUs (AMD EPYC).", "searches for saddles and their ends with a learned potential, and not DFT, 7 runs (101 atoms): 93 to 270 s each on one shared H100.", "r²SCAN relaxations and elastic bands in our DFT code, for a guest in a void, 8 runs (101 atoms): 49 to 144 s each on one H200.", "searches for lower electronic states, and single points in r²SCAN, PBEsol and RPBE, in our DFT code, 10 runs (100 to 101 atoms): 38 to 154 s each on one H200.", "a search for paths on the learned potential PET-MAD-S 1.6 (101 atoms): 2,679 s on 4 vCPUs (AMD EPYC).", "r²SCAN relaxation of an element's crystal in our DFT code (1 atoms): 6 s on 8 vCPUs (AMD EPYC).", "PBEsol relaxation of an element's crystal in our DFT code (1 atoms): 5 s on 8 vCPUs (AMD EPYC).", "RPBE relaxation of an element's crystal in our DFT code (1 atoms): 6 s on 8 vCPUs (AMD EPYC)."]}